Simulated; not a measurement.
{"formula": "ScCoSi3", "space_group": "I4mm", "property": "electric field gradients and quadrupole couplings", "method": {"name": "r²SCAN", "program": "dft", "known_error": "In our tests on 74 crystals, 83 quadrupole couplings of various elements lay typically 10% from the measured ones, and within 25% four times in five, though small ones can be far off."}, "notes": ["The gradients are for atoms at rest. Vzz is the tensor's principal value of largest size. A coupling is the size of eQVzz/h, for the isotope's tabulated quadrupole moment Q (Stone, IAEA, INDC(NDS)-0833, 2021). A site's number counts its element's sites in the structure's order.", "The remaining notes are on the crystal's structure and ground state.", "r²SCAN puts the magnetic metals Cr, Fe and Co too low in energy beside many of their compounds, so one that has been made can seem unstable, most of all where that element is among its competing phases."], "caution": "Some of these results are doubtful; see the notes after them.", "values": {"sites": {"Sc": {"Vzz_1e21_V_per_m2": 1.33, "asymmetry": 0.0, "Vzz_axis": "along c", "isotope": "45Sc", "quadrupole_coupling_size_MHz": 7.07, "highest_NQR_line_MHz": 1.52}, "Co": {"Vzz_1e21_V_per_m2": -0.78, "asymmetry": 0.0, "isotope": "59Co", "quadrupole_coupling_size_MHz": 7.93, "highest_NQR_line_MHz": 1.7}, "Si1": {"Vzz_1e21_V_per_m2": -4.07, "asymmetry": 0.0}, "Si2": {"Vzz_1e21_V_per_m2": 5.41, "asymmetry": 0.49}}}, "structure": {"cell": {"a": 3.92, "c": 9.428}, "sites": [["Sc", "2a", 0, 0, 0], ["Co", "2a", 0, 0, 0.343], ["Si", "2a", 0, 0, 0.57], ["Si", "4b", 0, 0.5, 0.2386]], "relaxed_in": "r²SCAN", "starting_structure": "a calculated one from the Alexandria database"}, "ground_state": {"method": "r²SCAN", "program": "dft", "energy_above_hull_meV_per_atom": 85, "magnetic_order": "none"}, "notes_on_the_results": {"notes": ["At Co, Si1 and Si2, a coarser mesh of k-points may change the gradient by up to a quarter, or by 0.04 × 10²¹ V/m² where it is small.", "The remaining notes are on the crystal's structure and ground state.", "Another structure of this formula, one built by analogy with a form of ScNiSi₃, in space group Cmmm, lies 66 meV per atom below the crystal."]}, "run_times": {"this_property": ["r²SCAN single point with electric field gradients, 2 runs (5 atoms): 50 s (3,087 k-points) and 80 s (5,400 k-points) on 4 vCPUs (Intel Xeon)."]}}